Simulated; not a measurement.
{"formula": "Mn3Fe2O8", "space_group": "Pmn2_1", "property": "a calculation that gave no result", "of": {"calculation": "magnetocrystalline anisotropy", "settings": {"functional": "r2SCAN", "self-consistent": false}}, "method": {"name": "magnetocrystalline anisotropy, for the crystal as relaxed in r²SCAN+U (U = 1.7 eV on Mn and 2.5 eV on Fe)", "program": "dft"}, "notes": ["The remaining notes are on the crystal's structure and ground state.", "In our tests on oxides, the gap in r²SCAN with a U missed measured ones by 0.5 eV on average, and was about as often too wide as too narrow.", "r²SCAN+U can choose the wrong magnetic order, or give one to a crystal that really has none."], "structure": {"cell": {"a": 5.728, "b": 5.139, "c": 9.188}, "sites": [["Mn", "2a", 0, 0.1849, 0], ["Mn", "4b", 0.2434, 0.3213, 0.4947], ["Fe", "2a", 0, 0.8067, 0.6736], ["Fe", "2a", 0, 0.8149, 0.2889], ["O", "2a", 0, 0.1727, 0.3852], ["O", "2a", 0, 0.4534, 0.6119], ["O", "2a", 0, 0.5552, 0.1132], ["O", "2a", 0, 0.8276, 0.8798], ["O", "4b", 0.2285, 1.0022, 0.1192], ["O", "4b", 0.2442, 0.3454, 0.8913]], "relaxed_in": "r²SCAN+U (U = 1.7 eV on Mn and 2.5 eV on Fe)", "starting_structure": "a guess, made by putting other elements into another crystal's structure, and relaxing or resizing it with learned potentials"}, "ground_state": {"method": "r²SCAN+U", "program": "dft", "energy_above_hull_meV_per_atom": 35, "magnetic_order": "ferrimagnetic"}, "notes_on_the_results": {"notes": ["The anisotropy is not settled, since the spins' response to spin–orbit coupling comes out unstable. An unstable response may be the method's fault, or the calculated collinear order may be no minimum."]}, "run_times": {"this_calculation": ["r²SCAN single point with force-theorem magnetic anisotropy, stopped by an error, 3 runs (26 atoms, 64 k-points, spin-polarised): 2.0 to 3.6 min each on 16 vCPUs (Intel Xeon), summing to 8.3 min."]}}